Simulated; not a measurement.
{"formula": "Ba2LaNpO6", "space_group": "P2_1/c", "property": "relaxed structure and formation energy", "method": {"name": "r²SCAN", "program": "dft", "known_error": "On compounds of Pa to Cm in our tests, with or without rVV10, it missed over 50 measured formation enthalpies by 0.07 to 0.08 eV per atom and 147 volumes by 2.2% on average."}, "notes": ["A learned potential took the relaxation's first steps, and DFT finished it. No distortion of lower symmetry was looked for, except any that an order of spins or orbitals brings, so the crystal may be unstable against one.", "The values with spin–orbit coupling rest on a further run, with no atom moved and the spins started along c. All the others leave it out. With Pa to Cm we haven't tested the coupling's effect on the formation energy against measurement, and it can differ much between functionals and between programs.", "The hull is built from a list of measured and predicted phases of these elements, in the same method. Most of those were relaxed by a learned potential and then loosely by DFT, which in a few left the potential's cell as it was.", "In our tests the cohesive energies of Th to Cm missed by up to 1 eV per atom.", "A label such as O1 counts that element's sites, in the structure's order.", "Through its 9 O, Ba shares faces with 1 La and 1 Np, edges with 6 Ba, 3 La and 3 Np, and corners with 6 Ba. Through its 6 O, La shares faces with 2 Ba, edges with 6 Ba, and corners with 6 Np. Through its 6 O, Np shares faces with 2 Ba, edges with 6 Ba, and corners with 6 La.", "The formation energy is relative to bcc Ba, double hcp La, α-Np and O₂ molecules.", "A partly filled 5f shell has several states in r²SCAN, and a calculation can end in one that is up to 0.1 eV per atom above the lowest, with another gap and another ranking of the magnetic orders.", "The moments on neptunium are the spins alone, without the orbital moment, which opposes the spin and is usually as large or larger. The real moments on neptunium, and their order, may be quite different, or they may vanish.", "Neptunium has no stable isotope, so this crystal is radioactive.", "Its gap is called direct or indirect in the zone of the magnetic cell, which is twice as large as the crystal's primitive cell and folds its bands. r²SCAN puts the filled 5f levels of neptunium too high and the empty ones too low, so the real gap may be much wider than r²SCAN's, as it was by 1.5 to 2 eV in our tests of three dioxides.", "With spin–orbit coupling a gap in r²SCAN is usually too narrow, so it needn't be nearer the real one than the gap without.", "r²SCAN can choose the wrong magnetic order, or give one to a crystal that really has none."], "caution": "Some of these results are doubtful; see the notes after them.", "values": {"formation_energy_eV_per_atom": -3.389, "energy_above_hull_meV_per_atom": 0, "cohesive_energy_eV_per_atom": 6.33, "band_gap_eV": 1.11, "gap_is_direct": true, "least_direct_gap_eV": 1.11, "density_g_per_cm3": 7.09, "volume_Å3_per_atom": 17.48, "magnetic_order": "antiferromagnetic", "kind_of_order_is_decided_in_this_method": true, "net_moment_μB_per_formula_unit": 0.0, "formation_energy_with_spin_orbit_eV_per_atom": -3.407, "band_gap_with_spin_orbit_eV": 0.94, "dimensions_of_bonding": 3, "is_polar": false, "nearest_neighbours_Å": {"Np–O": 2.14, "La–O": 2.4, "Ba–O": 2.67}, "neighbours": {"Ba": "9 O at 2.67 to 3.53 Å [2 more O at 3.65 to 3.73 Å]", "La": "6 O (2 at 2.40 and 4 at 2.41 Å) [LaO₆ octahedron]", "Np": "6 O (2 at 2.14, 2 at 2.16 and 2 at 2.17 Å) [NpO₆ octahedron]", "O1": "1 Np at 2.17 Å, 1 La at 2.40 Å and 3 Ba (1 at 2.67, 1 at 2.86 and 1 at 3.53 Å)", "O2": "1 Np at 2.14 Å, 1 La at 2.41 Å and 3 Ba (1 at 2.72, 1 at 3.03 and 1 at 3.17 Å)", "O3": "1 Np at 2.16 Å, 1 La at 2.41 Å and 3 Ba (1 at 2.71, 1 at 3.00 and 1 at 3.17 Å)"}, "shortest_distances_of_other_pairs_Å": {"Ba–Np": 3.7, "Ba–La": 3.7}, "lowest_mixture_of_other_formulas": [{"formula": "Ba3NpO6", "space_group": "P2_1/c", "share_of_atoms": 0.5, "formation_energy_eV_per_atom": -3.199, "structure_is_from": "our own calculations"}, {"formula": "La2O3", "space_group": "P-3m1", "share_of_atoms": 0.25, "formation_energy_eV_per_atom": -3.683, "structure_is_from": "the Materials Project"}, {"formula": "BaNpO3", "space_group": "Pnma", "share_of_atoms": 0.25, "formation_energy_eV_per_atom": -3.433, "structure_is_by_analogy": true}], "energy_above_that_mixture_meV_per_atom": -11}, "structure": {"cell": {"a": 6.279, "b": 6.281, "c": 10.821, "beta": 124.98}, "sites": [["Ba", "4e", 0.2558, 0.0289, 0.7501], ["La", "2a", 0, 0, 0], ["Np", "2d", 0.5, 0, 0.5], ["O", "4e", 0.1791, 0.0246, 0.2643], ["O", "4e", 0.27, 0.6983, 0.0411], ["O", "4e", 0.3476, 0.2276, 0.0466]], "relaxed_in": "r²SCAN", "before_relaxation": {"source": "a calculated one from the Alexandria database", "space_group": "P2_1/c", "cell": {"a": 6.309, "b": 6.332, "c": 10.896, "beta": 125.08}, "sites": [["Ba", "4e", 0.2585, 0.028, 0.7503], ["La", "2a", 0, 0, 0], ["Np", "2d", 0.5, 0, 0.5], ["O", "4e", 0.1839, 0.0225, 0.2649], ["O", "4e", 0.2761, 0.7045, 0.0419], ["O", "4e", 0.3423, 0.2308, 0.0461]]}}, "notes_on_the_results": {"notes": ["The lowest orders that were compared lie within 1 meV per magnetic atom of each other, so in this method the crystal would order only below about 10 K, if at all, unless other pairs of spins couple more strongly.", "Learned potentials relaxed some other structures of this formula and put them higher, and DFT didn't calculate them. The nearest is in space group Fm-3m, and is estimated to lie about 70 meV per atom higher.", "The relaxed crystal is itself among the listed phases, one from Alexandria.", "Its band edges weren't searched for again with spin–orbit coupling, so its gap with that may be too wide."]}, "run_times": {"relaxation_and_ground_state": ["The learned potential PET-OMat, first guess at the structure, which DFT may not use (20 atoms): 9 s on 4 vCPUs (AMD EPYC).", "r²SCAN single point, 5 runs (20 atoms): from 17 s (24 k-points, light settings) to 2.5 min (36 k-points, spin-polarised) on 4 vCPUs (Intel Xeon), summing to 6.2 min.", "r²SCAN single point, 18 runs (spin-polarised): from 12 s (20 atoms, 24 k-points, light settings) to 3.3 min (40 atoms, 12 k-points, light settings) on 16 vCPUs, summing to 21 min.", "r²SCAN relaxation (20 atoms, 60 k-points, spin-polarised, 7 steps): 2.7 min on 16 vCPUs (Intel Xeon).", "r²SCAN single point with band energies, 3 runs (40 atoms, spin-polarised): from 43 s (12 k-points, bands at 11 k-points) to 3.1 min (54 k-points, bands at 46 k-points) on 16 vCPUs, summing to 4.7 min.", "r²SCAN+SOC single point with band energies (40 atoms, 12 k-points, bands at 11 k-points): 8.7 min on 16 vCPUs (AMD EPYC).", "Together these used 10 vCPU-hours."]}}